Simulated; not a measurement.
{"formula": "ErNiB4", "space_group": "I4/mmm", "property": "optical response and colour of a metal", "method": {"name": "r²SCAN", "program": "our DFT code", "known_error": "In our tests on 21 metals, its reflectance near 633 nm missed the measured one by 4 percentage points in the median, but by 19 to 28 in copper, TiN and AuAl₂, and in an earlier test by 38 in VN."}, "notes": ["The spectrum is that of independent particles, without local fields or spin–orbit coupling. The free electrons' damping isn't calculated, but taken as 0.1 eV. The transitions between bands are smeared by 0.1 eV, and their lifetimes, which would smooth peaks and dips, are left out.", "A reflectance is a flat surface's at normal incidence, and the colour is that of its mirror reflection in daylight. They and ε are means over polarisations. The film is free-standing and has that mean ε, and the sunlight is AM1.5G. The sphere is far smaller than the wavelength, and a value for a range is a mean over photon energy.", "The 4f electrons of Er are held in the core, so every transition from or to them is missing.", "The lowest plasmon is taken as the first energy at which ε₁ rises through zero with an ε₂ under 2, or under 5 if that zero is sharp. The strongest peak of energy loss can lie far higher. Over 8 eV ε₁ often grazes zero, so the plasmon can be many eV wide, and another zero could have counted. Its energy hasn't been tested against measurement.", "The remaining notes are on the crystal's structure and ground state.", "Er is calculated as trivalent, with its 4f electrons held in the core, so their moment and levels are left out. Its PAW file is pslibrary's, regenerated with an added f projector that was set by agreement with VASP."], "caution": "The crystal's structure or ground state is in some doubt; see the notes after the results.", "structure": {"cell": {"a": 7.465, "c": 8.46}, "sites": [["Er", "4d", 0, 0.5, 0.25], ["Er", "4e", 0, 0, 0.2962], ["Ni", "8i", 0.2277, 0, 0], ["B", "16l", 0.2239, 0.3884, 0], ["B", "16m", 0.2325, 0.2325, 0.1528]], "relaxed_in": "r²SCAN", "starting_structure": "a measured one from the Crystallography Open Database"}, "values": {"unscreened_plasma_energy_of_free_electrons_eV": 2.83, "polarisation_of_plasmon_and_onset": "none, as they are those of the mean ε", "lowest_plasmon_eV": 19.96, "interband_onset_eV": null, "reflectance_percent": {"450 nm": 43, "550 nm": 49, "633 nm": 51, "650 nm": 51}, "permittivity_at_633_nm": {"ε1": 1.3, "ε2": 18}, "interband_ε2": {"0.5 eV": 46, "0.75 eV": 40, "1 eV": 23, "1.25 eV": 21, "1.5 eV": 21, "2 eV": 17, "3 eV": 9.7, "5 eV": 7.3}, "colour_CIELAB": {"L*": 75, "a*": 0, "b*": 6, "C*": 6}, "sunlight_absorbed_by_an_opaque_piece_percent": 49, "daylight_through_a_10_nm_film_percent": 29, "width_of_hyperbolic_range_eV": 0.0, "absorption_of_a_small_sphere_in_water_um2_per_um3": {"400 to 700 nm": 18, "700 to 1350 nm": 6.2}, "mean_interband_ε2_from_800_to_2500_nm": 29}, "ground_state": {"method": "r²SCAN", "program": "our DFT code", "energy_above_hull_meV_per_atom": 0, "magnetic_order_without_4f_moments": "none"}, "notes_on_the_results": {"notes": ["The free electrons' plasma energy is 2.83 eV (2.8 across c and 2.9 along c). The mean ε₁ first rises through zero at 0.58 eV, but with an ε₂ of 47 that is too damped to count as a plasmon. The lowest zero that is sharp, or has little loss, is the plasmon at 19.96 eV.", "The mean ε₂ of the transitions between bands is already over 1 at 0.3 eV, the lowest energy that is looked at, so no onset is given. A clear window, in which it stays under 1 just above the plasmon, is looked for only where the plasmon lies under 5 eV.", "At 633 nm, depending on the polarisation, it reflects 53% across c and 46% along c, a contrast of 7 points.", "The absorption of a small sphere of it in water has no strong, clear peak between 0.5 and 5 eV, but rises to 43 μm² per μm³ by 5 eV. The sphere's plasmon needs ε₁ near −3.5 and a small ε₂.", "From 2.68 eV to 3.06 eV, ε₁ is negative for one polarisation and positive for another, and that is the widest of several such stretches. But to count as hyperbolic it has to be larger in size than ε₂ in both, and no such range is 0.05 eV wide. Within that stretch it comes nearest at 2.84 eV, where ε is −1.5 + 11i across c and 5.7 + 9.6i along c.", "The remaining notes are on the crystal's structure and ground state.", "Learned potentials relaxed some other structures of this formula and put them higher, and DFT didn't calculate them, so one may still be lower."]}, "run_times": {"this_property": ["Our DFT code, r²SCAN single point with independent-particle optics (24 atoms, 256 k-points, 120 empty bands): 33 min on 4 vCPUs (AMD EPYC)."]}}